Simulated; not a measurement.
{"formula": "InAsS3", "space_group": "Pnma", "property": "point defect", "of": {"defect": "As on In's site"}, "method": {"name": "HSE06 supercell at one k-point, with the atoms held where r²SCAN+rVV10 left them after a search in PBEsol, and corrected for its size", "program": "VASP 6.6.1, with our DFT code for the band gap and the permittivities, and pydefect 0.10.1 for the correction"}, "notes": ["Charges from +2 to 0 were calculated, in a supercell of 60 atoms whose images lie 9.5 Å apart. There, at one mean-value k-point, away from Γ, VASP relaxed eleven defect structures with PBEsol, and then, with r²SCAN+rVV10, the best at each charge that the defect held. A relaxation stops, often at its first step in the second functional, once it is predicted to gain under 4 meV more in the first or 8 meV in the second, and that gain is counted. One that runs out of steps may have up to 50 meV left. The size correction (after Kumagai and Oba) uses a static permittivity of 12 to 30 by axis.", "Only the nearest neighbours are listed, so longer bonds may be left out.", "The remaining notes are on the crystal's structure and ground state.", "The gap in r²SCAN+rVV10 is typically 20 to 30% too narrow, by our tests."], "caution": "Some of these results are doubtful; see the notes after them.", "values": {"host_band_gap_eV": 1.66, "stable_charges": [2, 1, 0], "further_charges_may_be_stable": true, "transition_levels": [{"charges": "+2/+1", "above_valence_band_eV": 0.16, "below_conduction_band_eV": 1.5}, {"charges": "+1/0", "above_valence_band_eV": 0.51, "below_conduction_band_eV": 1.15}]}, "structure": {"cell": {"a": 9.501, "b": 3.68, "c": 13.216}, "sites": [["In", "4c", 0.1467, 0.25, 0.0414], ["As", "4c", 0.0479, 0.25, 0.634], ["S", "4c", 0.0011, 0.25, 0.8794], ["S", "4c", 0.1583, 0.25, 0.4807], ["S", "4c", 0.3162, 0.25, 0.2001]], "relaxed_in": "r²SCAN+rVV10", "starting_structure": "a guess, made by putting other elements into another crystal's structure, and relaxing or resizing it with learned potentials"}, "ground_state": {"method": "r²SCAN+rVV10", "program": "our DFT code", "energy_above_hull_meV_per_atom": 43, "magnetic_order": "none"}, "notes_on_the_results": {"notes": ["VASP then ran HSE06 on three of the defect's structures and on the perfect cell, with the atoms held. Those are the states that were stable in r²SCAN or might become so, and the hybrid hasn't tested any other charge. The valence-band top is the perfect cell's highest level, moved by r²SCAN's step from its k-point to the true top, and the gap of 1.7 eV is HSE06's by our DFT code.", "As the Fermi level rises through the gap, the defect's charge goes from +2 to +1, then 0. (+2/+1) lies 0.16 eV above the valence-band top and 1.50 eV below the conduction-band bottom. (+1/0) lies 0.51 eV above the valence-band top and 1.15 eV below the conduction-band bottom. No negative state was found to be stable in the gap.", "Counting from the valence-band top, the study from r²SCAN+rVV10's energies, in the same gap, has (+2/+1) at 0.25 eV; (+1/0) at 0.56 eV.", "At a charge of +2, it has 6 S at 2.28 to 2.76 Å, where In had 6 S at 2.54 to 2.73 Å. At a charge of +1, with one unpaired electron and 61% of the atoms' spin on two S and one As, it has 6 S at 2.31 to 2.83 Å, where In had 6 S at 2.54 to 2.73 Å. At a charge of 0, it has 6 S at 2.35 to 2.89 Å, where In had 6 S at 2.54 to 2.73 Å.", "No run was made at a negative charge, since the search stops where PBEsol shows no level of the defect's own for more electrons, so such a state isn't ruled out. That near the valence-band top, and at so high a charge, (+2/+1) may not lie in the gap at all, given the error of the correction for the cell's size.", "The remaining notes are on the crystal's structure and ground state.", "An estimate puts this formula's other structure higher. It rests on a stored DFT result in our DFT code's r²SCAN, shifted by a fit to the scale of our DFT code's r²SCAN+rVV10. Only the shift depends on a structure that a learned potential relaxed."], "on_the_method": {"known_error": "This sort of defect wasn't checked systematically, but donors' levels deeper than 0.1 eV were 0.3 eV from measured ones on average, and anion vacancies' 0.5 eV."}}, "run_times": {"this_property": ["Our DFT code, r²SCAN single point, 2 runs (20 atoms): 17 s (20 k-points) and 25 s (84 k-points) on 4 vCPUs (AMD EPYC).", "Our DFT code, r²SCAN single point with band energies (20 atoms, 20 k-points, bands at 68 k-points): 10 s on 16 vCPUs (AMD EPYC).", "Our DFT code, r²SCAN single point with band energies, 3 runs (20 atoms, 20 k-points): from 14 s (bands at 7 k-points) to 28 s (bands at 18 k-points) on 4 vCPUs (AMD EPYC), summing to 58 s.", "Our DFT code, HSE06 single point with band energies (20 atoms, 32 k-points, bands at 3 k-points): 3.2 min on 32 vCPUs (Intel Xeon).", "Our DFT code, r²SCAN single point with band energies (20 atoms, 48 k-points, bands at 4 k-points): 23 s on 4 vCPUs (Intel Xeon).", "Our DFT code, r²SCAN DFPT Γ-point phonons, permittivity and Born charges with their ground state (20 atoms, 60 k-points, further k-points of its own for the field's response): 4.6 min on 16 vCPUs (Intel Xeon).", "pydefect, finite-size charge corrections, 10 runs: 2 to 4 s each on 4 vCPUs, summing to 28 s.", "Its runs, timed or not, include those on the perfect crystal, and the semilocal search for the defect's structures."]}}